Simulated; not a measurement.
{"formula": "LaMgIrZn2", "space_group": "Imm2", "property": "plasma frequency and Fermi velocity", "method": {"name": "r²SCAN", "program": "The DFT code and BoltzTraP2 26.3.1", "known_error": "In our tests on 28 metals, its plasma frequencies missed the measured ones by 13% in the median and were mostly too high, most of all in the magnets Fe and FeSn, at 1.7 and 2.6 times the measured."}, "notes": ["BoltzTraP2 interpolated the bands from 941 irreducible k-points. The sums over the Fermi surface are at 300 K, without spin–orbit coupling. The plasma frequency is Drude's, unscreened. All electrons are taken to have one mean free path λ, which isn't calculated. Correlations that make electrons heavier are left out."], "structure": {"cell": {"a": 4.01, "b": 4.1, "c": 12.258}, "sites": [["La", "2a", 0, 0, 0], ["Mg", "2b", 0, 0.5, 0.2274], ["Ir", "2a", 0, 0, 0.5782], ["Zn", "2a", 0, 0, 0.3719], ["Zn", "2b", 0, 0.5, 0.7255]], "relaxed_in": "r²SCAN", "starting_structure": "a calculated one from the Alexandria database"}, "values": {"plasma_frequency_eV": 4.33, "rms_fermi_velocity_1e5_m_per_s": 5.81, "resistivity_times_mean_free_path_1e-16_ohm_m2": 16.4, "lowest_plasma_frequency_eV": 4.1, "highest_plasma_frequency_eV": 4.5, "resistivity_times_mean_free_path_along_best_axis_1e-16_ohm_m2": 14.9, "resistivity_times_mean_free_path_along_worst_axis_1e-16_ohm_m2": 18.2}, "ground_state": {"method": "r²SCAN", "program": "dft", "energy_above_hull_meV_per_atom": 54, "magnetic_order": "none"}, "notes_on_the_results": {"notes": ["The plasma frequency is 4.50 eV along b, 4.39 along a and 4.10 along c, with a root mean square of 4.33. On their own k-mesh, these sums have 0.43 states per eV and atom at the Fermi level.", "The resistivity times λ is 14.9 × 10⁻¹⁶ Ω m² along b, 16.5 along a and 18.2 along c, with a harmonic mean of 16.4."]}, "run_times": {"this_property": ["r²SCAN single point with band energies, 4 runs (5 atoms, 480 k-points): from 17 s (bands at 143 k-points) to 25 s (bands at 320 k-points) on 4 vCPUs (AMD EPYC), summing to 88 s.", "r²SCAN single point with band energies (5 atoms, 480 k-points, bands at 941 k-points): 13 s on 16 vCPUs (AMD EPYC).", "BoltzTraP2, band interpolation and Boltzmann transport, 3 runs (5 atoms, 5 bands): from 8 s (143 irreducible k-points) to 13 s (941 irreducible k-points) on 4 vCPUs (AMD EPYC), summing to 30 s.", "Together these used 11 vCPU-minutes."]}}